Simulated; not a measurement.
{"step": "Al(CH3)F* → Al(CH3)* + F*", "face": "NiAl(100)", "about": "Part of a network of reactions for the thermal atomic layer deposition of NiAl on itself. The slab was cut from the crystal at rev-vdW-DF2's lattice (a = 2.881 Å), and is 8.6 Å thick, with its lowest 57% of atoms held and Al outermost. In rev-vdW-DF2 its surface energy is 26% above that of the lowest face that was tried, (110), at chemical potentials midway between those of the film's equilibria with its two neighbouring solids. In rev-vdW-DF2's tests of this slab with Cl, CO and an adatom, a finer k-mesh than the energies' moved an energy of adsorption by up to 0.02 eV (1.4%), a wider cell (where the site was the same) by 0.007 eV (0.4%), and more held layers by 0.03 eV (1.9%), where the percentages are of those energies' mean size.", "method": "Plane-wave PAW DFT in our DFT code. rev-vdW-DF2 made the structures and vibrations, from starts that learned potentials proposed, and r²SCAN+rVV10, optB88-vdW and RPBE are single points on those structures. optB88-vdW is close kin to rev-vdW-DF2, so their agreement shows little, and RPBE has no dispersion, so it binds large fragments too weakly. A star marks what is adsorbed. Each fragment is alone in its cell on a clean face, where a film that grows is crowded and rough. Energies are electronic, with no zero-point energy unless they say so. The slab is Al48Ni36, with its lowest 48 atoms held, in a cell of 1.00 nm² by 27.5 Å, with a dipole correction. Its k-mesh is 2×2 shifted for structures and 3×3 shifted for energies, which are extrapolated from a Gaussian smearing of 0.2 eV. Each energy had a search for lower electronic states. rev-vdW-DF2's also tested for a magnet, and the other methods have spin only where it found one. Wavenumbers are with the slab held still, so by the reduced mass the stretch of a bond to one of its atoms is too low, by up to about half where that atom is much the lighter. Reactants and products are each at their lowest found, and apart, from runs that aren't among those timed here. Atoms count as bonded within 1.22 times the sum of their covalent radii plus 0.1 Å, and hollows of different stacking aren't told apart.", "search": "The learned potential PET-MAD began 18 scans and 40 guesses with the bonds half made, and refined the lowest, which it also tried at 24 other places. Another learned potential climbed from 32 copies of the lowest tops. DFT tried 3 of the lowest paths, and a lower one may exist. Moves between sites and conformers are taken to be faster than the step. One calculator jumped between all these structures, which is the likely cause of any warning on its trajectory's energy.", "known_errors": ["Against 15 barriers of small molecules on Ru, Rh, Ir and NiAl, derived from measurements (three are those of functionals that match molecular beams, one of them RPBE), the mean absolute error was 0.41 eV (46% of the mean size) in rev-vdW-DF2, 0.50 (55%) in r²SCAN+rVV10, 0.35 (39%) in optB88-vdW and 0.16 (18%) in RPBE. On average rev-vdW-DF2 put the 7 from the gas 0.56 eV (77%) too low, the 5 splittings on the surface 0.29 eV (31%) too low and the 3 recombinations 0.28 eV (22%) too high. In rev-vdW-DF2, 29 differences between them of over 0.2 eV (0.87 on average) were 58% off, and 86% had the right sign. So rev-vdW-DF2 missed our pass mark (0.2 eV and 25%, with differences under 50% off and 85% right in sign). RPBE met it. Trends between faces are barely tested. No measured case had a halogen, a precursor or a large ligand, or was on Mo or a silicide.", "In all 26 whole reactions that were checked against tabulated enthalpies (of metal halides, carbonyls and RuO₄), all four methods put the way from the gaseous precursor to the film too far uphill, by a mean 1.6 to 1.9 eV a molecule (47% to 57% of the mean size). Their spread doesn't show this error, and how it's shared among the steps is unknown.", "A random 162 steps were searched again on PET-MAD alone, about three times as hard and from another seed. In rev-vdW-DF2 its top was over 0.1 eV lower (about 14% of a typical barrier) in 24, and that much higher in 11. Only 10 of the lower ones were converged saddles that lead to the products, and those were at most 0.5 eV lower.", "As a test of the program alone, VASP made r²SCAN+rVV10 single points on the same structures for 1099 steps of smaller fragments without spin. Its barriers differed from our DFT code's by a mean 0.004 eV (0.6% of their mean size), and by at most 0.03."], "outcome": "The top is a saddle that was converged on DFT's forces, with a negative curvature along its mode. DFT relaxations from its two sides gave the structures before and after it. Those could stop at 0.05 eV/Å, so either may be a shelf and no true minimum.", "top_above_the_reactants_eV": {"rev-vdW-DF2": 0.38, "r²SCAN+rVV10": 0.51, "optB88-vdW": 0.35, "RPBE": 0.33, "range": "0.18 eV, 46% of their mean size (0.16 eV without RPBE)"}, "reaction_energy_eV": {"rev-vdW-DF2": -0.38, "r²SCAN+rVV10": -0.36, "optB88-vdW": -0.4, "RPBE": -0.53, "range": "0.17 eV, 41% of their mean size (0.04 eV without RPBE)", "signs": "agree"}, "rates": {"about": "By transition-state theory, at kT/h over the highest in free energy of the top and the two sides, with no tunnelling, diffusion or count of equivalent paths. Where two fragments meet, a constant is per site, and is to be multiplied by both coverages. The adsorbate's atoms vibrate harmonically on a rigid slab, with imaginary modes and those under 50 cm⁻¹ raised to that, which understates the entropy of what is loosely bound.", "°C": [200, 300, 400], "forward": {"rev-vdW-DF2_zero_point_change_to_the_top_eV": -0.02, "rev-vdW-DF2_prefactor_over_the_top_at_300_°C_per_s": "6.6e+12", "log10_rate_constant_per_s": {"rev-vdW-DF2": [8.9, 9.6, 10.1], "r²SCAN+rVV10": [7.6, 8.5, 9.2], "optB88-vdW": [9.2, 9.9, 10.3], "RPBE": [9.5, 10.1, 10.5], "range": [1.9, 1.6, 1.3], "range_without_RPBE": [1.6, 1.4, 1.1]}}, "backward": {"rev-vdW-DF2_zero_point_change_to_the_top_eV": -0.01, "rev-vdW-DF2_prefactor_over_the_top_at_300_°C_per_s": "2.7e+12", "log10_rate_constant_per_s": {"rev-vdW-DF2": [4.4, 5.8, 6.8], "r²SCAN+rVV10": [3.3, 4.9, 6.0], "optB88-vdW": [4.5, 5.9, 6.9], "RPBE": [3.3, 4.9, 6.1], "range": [1.2, 1.0, 0.9], "range_without_RPBE": [1.2, 1.0, 0.9]}}}, "in_rev-vdW-DF2": {"apart": {"Al(CH3)F*": "Al to 4 Al; F to 1 Al", "Al(CH3)*": "Al to 4 Al", "F*": "F to 1 Al"}, "along_the_path": {"before": {"eV_against_the_top_on_the_structures_mesh": -0.39, "parting_Al1–F6_Å": 1.9, "bonded": "Al to 4 Al; F to 1 Al"}, "top": {"eV_against_the_top_on_the_structures_mesh": 0.0, "parting_Al1–F6_Å": 2.92, "bonded": "Al to 2 Al; F to 1 Al"}, "after": {"eV_against_the_top_on_the_structures_mesh": -0.63, "parting_Al1–F6_Å": 4.53, "bonded": "Al to 4 Al; F to 1 Al"}}, "at_the_top": {"bonds_to_the_slab_Å": {"Al1–Al(s)": [2.55, 2.6], "F6–Al(s)": [1.72]}, "own_bonds_Å": {"Al1–C2": 1.96, "C2–H3": 1.1, "C2–H4": 1.1, "C2–H5": 1.1}, "bader_charge_e": "not given, as its basins were doubtful", "work_function_eV": {"clean": 4.22, "with_it": 4.38}, "largest_move_of_a_slab_atom_Å": 0.15, "wavenumbers_cm-1": "77i 5 68 85 109 117 167 213 518 616 632 639 1159 1393 1397 2937 3015 3026", "structure_Å": "Al1 0.00 0.00 2.17; C2 -0.03 0.05 4.13; H3 0.95 0.33 4.53; H4 -0.32 -0.92 4.56; H5 -0.76 0.81 4.45; F6 -1.62 2.40 1.83; Al(s) -0.89 -1.29 0.08; Al(s) 0.83 1.11 0.02; Al(s) -1.64 2.68 0.14"}}, "run_times": ["a search for a fragment's poses with the learned potential PET-MAD (90 atoms): 475 s on 16 vCPUs (AMD EPYC).", "a search for a step's saddles with the learned potential PET-MAD (90 atoms): 926 s on 16 vCPUs (AMD EPYC).", "rev-vdW-DF2 search for a saddle and its ends in our DFT code, with the learned potential PET-MAD choosing the steps (90 atoms): 1,773 s on 16 vCPUs (Intel Xeon).", "rev-vdW-DF2 relaxation of a slab in our DFT code (84 atoms): 53 s on 16 vCPUs (Intel Xeon).", "rev-vdW-DF2 single point on a slab in our DFT code, with a search for lower electronic states, 3 runs (84 to 90 atoms): 37 to 604 s each on 16 vCPUs (AMD EPYC, Intel Xeon).", "r²SCAN+rVV10 single point on a slab in our DFT code, with a search for lower electronic states, 2 runs (84 to 90 atoms): 130 to 302 s each on 16 vCPUs (AMD EPYC, Intel Xeon).", "optB88-vdW single point on a slab in our DFT code, with a search for lower electronic states, 2 runs (84 to 90 atoms): 51 to 73 s each on 16 vCPUs (AMD EPYC, Intel Xeon).", "RPBE single point on a slab in our DFT code, with a search for lower electronic states, 2 runs (84 to 90 atoms): 44 to 108 s each on 16 vCPUs (Intel Xeon).", "searches for saddles and their ends with a learned potential, and not DFT (90 atoms): 10 s on one shared H100.", "rev-vdW-DF2 force constants of an adsorbate by finite differences in our DFT code (90 atoms): 1,396 s on 16 vCPUs (Intel Xeon)."]}